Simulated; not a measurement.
{"fragment": "CH3NCCH2", "formula": "C3H5N", "face": "CoSi₂(111)", "about": "Part of a network of reactions for the thermal atomic layer deposition of CoSi2 on itself. The slab was cut from the crystal at rev-vdW-DF2's lattice (a = 5.349 Å), and is 10.7 Å thick, with its lowest 50% of atoms held and Si outermost. In rev-vdW-DF2 it had the lowest surface energy of 18 endings of 9 low-index faces that aren't polar, each in its smallest cell, at chemical potentials midway between those of the film's equilibria with its two neighbouring solids. In rev-vdW-DF2's tests of this slab with Cl, CO and an adatom, a finer k-mesh than the energies' moved an energy of adsorption by up to 0.02 eV (1.6%), a wider cell (where the site was the same) by 0.01 eV (1.2%), and more held layers by 0.09 eV (7.5%), where the percentages are of those energies' mean size.", "method": "Plane-wave PAW DFT. rev-vdW-DF2 made the structures and vibrations, from starts that learned potentials proposed, and r²SCAN+rVV10, optB88-vdW and RPBE are single points on those structures. optB88-vdW is close kin to rev-vdW-DF2, so their agreement shows little, and RPBE has no dispersion, so it binds large fragments too weakly. A star marks what is adsorbed. Each fragment is alone in its cell on a clean face, where a film that grows is crowded and rough. Energies are electronic, with no zero-point energy unless they say so. The slab is Co36Si72, with its lowest 54 atoms held, in a cell of 1.12 nm² by 27.5 Å, with a dipole correction. Its k-mesh is 2×2 shifted for structures and 3×3 shifted for energies, which are extrapolated from a Gaussian smearing of 0.2 eV. Each energy had a search for lower electronic states. rev-vdW-DF2's also tested for a magnet, and the other methods have spin only where it found one. Free molecules and solids were relaxed in rev-vdW-DF2 too, in cells and meshes of their own, and each method has one cutoff for them and the slab. Atoms count as bonded within 1.22 times the sum of their covalent radii plus 0.1 Å, and hollows of different stacking aren't told apart. Wavenumbers are with the slab held still, so by the reduced mass the stretch of a bond to one of its atoms is too low, by up to about half where that atom is much the lighter.", "search": "The learned potential PET-MAD relaxed 112 starts, which were made by docking it at random sites. It then tried 64 changes to the lowest. Another learned potential relaxed 144 more starts. DFT relaxed 2 of the proposed structures.", "known_errors": ["Against 9 binding energies of H, O and small molecules on Ru, Rh and Ir, derived from measurements, the mean absolute error was 0.33 eV (29% of the mean size) in rev-vdW-DF2, 0.49 (43%) in r²SCAN+rVV10, 0.33 (29%) in optB88-vdW and 0.29 (25%) in RPBE. In rev-vdW-DF2, all of them were too strong. RPBE's error is mostly that of NH₃ and two alkanes, which it binds too weakly or not at all. In rev-vdW-DF2, 7 differences between them of over 0.2 eV (0.61 on average) were 25% off, and 100% had the right sign. So rev-vdW-DF2 missed our pass mark (0.2 eV and 25%, with differences under 50% off and 85% right in sign). Trends between faces are barely tested. No measured case had a halogen, a precursor or a large ligand, or was on Mo or a compound.", "A random 75 early fragments were searched again, about three times as hard and from another seed. In rev-vdW-DF2 that found a state over 0.1 eV lower (3% of a mean formation energy) in 6 of them, by at most 0.8 eV. The larger ones among them had had about 50 to 65 starts on PET-MAD, where later ones have 112."], "adsorption_energy_eV": {"reaction": "CH3NCCH2(g) → CH3NCCH2*", "rev-vdW-DF2": -2.37, "r²SCAN+rVV10": -2.75, "optB88-vdW": -2.29, "RPBE": -1.36, "range": "1.39 eV, 63% of their mean size (0.46 eV without RPBE)", "signs": "agree"}, "formation_energy_eV": {"reaction": "3 CH4(g) + NH3(g) → CH3NCCH2* + 5 H2(g)", "rev-vdW-DF2": 2.74, "r²SCAN+rVV10": 2.94, "optB88-vdW": 2.74, "RPBE": 4.01, "range": "1.27 eV, 41% of their mean size (0.20 eV without RPBE)", "signs": "agree"}, "desorption": {"about": "Whole, by detailed balance with an ideal gas, assuming that every collision sticks with no barrier, on 15 sites a nm². It may react sooner. The adsorbate's atoms vibrate harmonically on a rigid slab, with imaginary modes and those under 50 cm⁻¹ raised to that, which understates the entropy of what is loosely bound.", "°C": [200, 300, 400], "rev-vdW-DF2_zero_point_change_on_adsorbing_eV": 0.08, "free_energy_of_adsorption_at_10_Pa_eV": {"rev-vdW-DF2": [-0.91, -0.62, -0.33], "r²SCAN+rVV10": [-1.3, -1.0, -0.71], "optB88-vdW": [-0.83, -0.54, -0.25], "RPBE": [0.09, 0.38, 0.67]}, "log10_rate_constant_per_s": {"rev-vdW-DF2": [-5.7, -1.5, 1.5], "r²SCAN+rVV10": [-9.8, -4.8, -1.4], "optB88-vdW": [-4.8, -0.7, 2.1], "RPBE": [5.0, 7.4, 9.0], "range": [14.8, 12.2, 10.4], "range_without_RPBE": [5.0, 4.1, 3.5]}}, "in_rev-vdW-DF2": {"bonded": "C to 1 Si; C to 1 Co and 2 Si; N to 1 Si", "bonds_to_the_slab_Å": {"C1–Si(s)": [1.99], "C4–Co(s)": [1.92], "C4–Si(s)": [2.38, 2.4], "N5–Si(s)": [1.82]}, "own_bonds_Å": {"C1–H2": 1.1, "C1–H3": 1.1, "C1–C4": 1.46, "C4–N5": 1.33, "N5–C6": 1.46, "C6–H7": 1.1, "C6–H8": 1.1, "C6–H9": 1.1}, "bader_charge_e": -1.14, "bader_charges_e": {"C1": -0.53, "H2": 0.03, "H3": 0.06, "C4": 0.31, "N5": -1.43, "C6": 0.33, "H7": 0.03, "H8": 0.03, "H9": 0.03}, "work_function_eV": {"clean": 5.15, "with_it": 4.3}, "d_band_centre_of_the_bonded_atoms_when_clean_eV": -1.26, "largest_move_of_a_slab_atom_Å": 0.11, "wavenumbers_cm-1": "76 100 152 200 242 265 390 419 532 674 715 899 953 1038 1079 1097 1155 1358 1387 1428 1434 1463 2934 2959 3005 3028 3034", "structure_Å": "C1 0.00 0.00 1.88; H2 0.63 0.25 2.75; H3 -0.57 -0.93 2.03; C4 -0.77 1.07 1.24; N5 -0.83 2.33 1.64; C6 -0.35 2.87 2.91; H7 0.74 3.04 2.87; H8 -0.58 2.17 3.72; H9 -0.86 3.82 3.10; Si(s) 0.79 -0.31 0.08; Co(s) -1.19 0.81 -0.62; Si(s) -1.15 3.09 0.01"}, "run_times": ["a search for a fragment's poses with the learned potential PET-MAD (117 atoms): 597 s on 16 vCPUs (AMD EPYC).", "relaxations with a learned potential, and not DFT (117 atoms): 19 s on one shared H100.", "rev-vdW-DF2 relaxation of a slab, 3 runs (108 to 117 atoms): 32 to 370 s each on 16 vCPUs (AMD EPYC).", "rev-vdW-DF2 single point on a slab, with a search for lower electronic states, 3 runs (108 to 117 atoms): 19 to 256 s each on 16 vCPUs (AMD EPYC).", "r²SCAN+rVV10 single point on a slab, with a search for lower electronic states, 2 runs (108 to 117 atoms): 115 to 682 s each on 16 vCPUs (AMD EPYC, Intel Xeon).", "optB88-vdW single point on a slab, with a search for lower electronic states, 2 runs (108 to 117 atoms): 45 to 57 s each on 16 vCPUs (AMD EPYC).", "RPBE single point on a slab, with a search for lower electronic states, 2 runs (108 to 117 atoms): 34 s each on 16 vCPUs (AMD EPYC).", "rev-vdW-DF2 force constants of an adsorbate by finite differences in the DFT code, 2 runs (117 atoms): 418 to 1,467 s each on 16 vCPUs (Intel Xeon)."]}